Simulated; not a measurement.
{"formula": "NaCr(CO3)2", "space_group": "R-3", "property": "magnetocrystalline anisotropy and orbital moments", "method": {"name": "r²SCAN with spin–orbit coupling, in the projected form, by second variation", "program": "dft", "known_error": "On insulators with first-row d³ or high-spin d⁵ ions in our tests, it missed the measured anisotropy by up to 0.35 meV per magnetic atom. On eight of those in the DFT code, second variation missed by up to 0.13 meV, which was half of that crystal's measured value, and gave the wrong sign for one with a tiny anisotropy. r²SCAN has no unique form for spins that can tilt. On 60 random magnets with small cells, in the DFT code but with older PAW data and coarser k-meshes, the spin–orbit part in its multicollinear form, which we trust less, differed from the projected form's by a median of 21%, and had the other sign for 6. In the projected form, second variation came within 10% of self-consistent runs for 56 of the 58 of those that had both."}, "notes": ["These values belong to the calculated collinear order, which may well not be the real one, and another order would have others.", "The anisotropy is for 0 K, and includes the dipolar energy. We haven't tested the orbital moments against measurements.", "The remaining notes are on the crystal's structure and ground state.", "In our tests on oxides, the gap in r²SCAN with a U missed measured ones by 0.5 eV on average, and was about as often too wide as too narrow.", "r²SCAN+U can choose the wrong magnetic order, or give one to a crystal that really has none."], "caution": "Some of these results are doubtful; see the notes after them.", "values": {"anisotropy_constant_MJ_per_m3": -0.0089, "anisotropy_energy_meV_per_magnetic_atom": -0.0056, "easy_plane_at_right_angles_to": "c", "direction_is_clear_of_the_known_error": false, "spin_magnetisation_T": 0.34, "orbital_moments_μB": {"spins along c": {"Cr": -0.024}, "spins along a": {"Cr": -0.025}}}, "structure": {"cell": {"a": 4.706, "c": 15.88}, "sites": [["Na", "3a", 0, 0, 0], ["Cr", "3b", 0, 0, 0.5], ["C", "6c", 0, 0, 0.2373], ["O", "18f", 0.034, 0.2881, 0.2389]], "relaxed_in": "r²SCAN+U (U = 1 eV on Cr)", "starting_structure": "a calculated one, made by putting other elements into a structure from the Materials Project or the Crystallography Open Database and relaxing it with the learned potential PET-OMat"}, "ground_state": {"method": "r²SCAN+U", "program": "dft", "energy_above_hull_meV_per_atom": 0, "magnetic_order": "ferromagnetic", "kind_of_order_is_decided_in_this_method": false}, "notes_on_the_results": {"notes": ["Spin–orbit coupling is added to the collinear state by second variation. In r²SCAN the spin moments within atomic spheres are Cr 2.45 μB. This calculation leaves out the U, so its moments and gap differ from the ground state's. Without spin–orbit coupling, and on a rough k-mesh, the gap is about 3.1 eV.", "The spins come out lying in the plane at right angles to c. Along c they cost 0.0056 meV per magnetic atom more, so K = −0.0089 MJ/m³, to within about 0.0001 from the k-points and their smearing. K is less than semilocal functionals usually miss by in an insulator, so which direction is easier isn't settled.", "In meV per magnetic atom, the energy along a less that along c is made of +0.0033 from spin–orbit coupling in second variation and −0.0089 from the dipolar fields between the atoms (without a sample's shape). Half the change in each element's spin–orbit energy is Na +0.0000, Cr +0.0025, C −0.0001, O +0.0010. That splits what two elements cause together equally between them, and would add up to the first part if second order were exact.", "Orbital moments are means over a site's atoms, projected on orthogonalised (Löwdin) atomic orbitals, in second variation, and positive where parallel to the atom's spin.", "The anisotropy field 2|K|/M would be 0.065 T, but no field, magnetic hardness or energy product is given as a value, since K's sign isn't settled.", "The dipolar part is summed over the spin density of the run without spin–orbit coupling. It leaves out each atom's field on itself, taking an atom to be all the points that lie nearest to it. With touching spheres as the atoms, it would be −0.0090 meV per magnetic atom, in place of −0.0089.", "In its projected form, r²SCAN sees the spin density only along the direction that is being tested, so a tilt of the spins away from that direction has no exchange field.", "The finest k-mesh has 800 points, with a smearing of 0.05 eV. The directions are compared by their free energies at that smearing. The PAW data and the cutoff, of 594 eV, are the defaults of the DFT code.", "The remaining notes are on the crystal's structure and ground state.", "The magnetic order is undecided, since the lowest states are too close to rank with confidence.", "The gap depends on the order: in r²SCAN+U and on the same k-points, another state, with opposed spins and no net moment, has a gap that is 0.07 eV wider."]}, "run_times": {"this_property": ["r²SCAN single point (10 atoms, 100 k-points, spin-polarised): 11 s on 4 vCPUs (Intel Xeon).", "NumPy and SciPy, dipolar sum over the spin density: 6 s on 4 vCPUs (Intel Xeon).", "r²SCAN single point with force-theorem magnetic anisotropy, continued from the converged state (10 atoms, 100 k-points, 800-point k-mesh for the non-self-consistent bands, spin-polarised): 77 s on 4 vCPUs (Intel Xeon).", "Together these used 6.3 vCPU-minutes."]}}